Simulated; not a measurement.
{"formula": "NaCu3TiS4", "space_group": "P-43m", "property": "Bader charges", "method": {"name": "r²SCAN, with Bader's analysis of the density", "program": "our DFT code", "known_error": "In our tests on over 100 crystals, our DFT code's and VASP's mean charges of an element differed by 0.01 e in the median, and by about 0.3 e at most, in perchlorates, where our DFT code's match a calculation with all the electrons."}, "notes": ["A Bader charge is not an oxidation state: in a salt it's usually smaller, and in an alloy it also counts how the atoms share the space.", "Our own script averages the atoms' charges, and gives any maximum of the density on a bond between two like atoms of a non-metal or metalloid to those atoms.", "The remaining notes are on the crystal's structure and ground state.", "r²SCAN puts Cu's and Ag's filled d levels too high, so such a compound's gap is typically 0.6 to 1.1 eV too narrow, and can close."], "values": {"mean_charges_e": {"Na": 0.86, "Cu": 0.49, "Ti": 1.68, "S": -1.0}, "mean_basin_volumes_Å3": {"Na": 9.4, "Cu": 15.1, "Ti": 9.2, "S": 28.3}}, "structure": {"cell": {"a": 5.614}, "sites": [["Na", "1a", 0, 0, 0], ["Cu", "3c", 0, 0.5, 0.5], ["Ti", "1b", 0.5, 0.5, 0.5], ["S", "4e", 0.2688, 0.2688, 0.2688]], "relaxed_in": "r²SCAN", "starting_structure": "a calculated one, made by putting other elements into a structure from the Materials Project or the Crystallography Open Database and relaxing it with the learned potential PET-OMat"}, "ground_state": {"method": "r²SCAN", "program": "our DFT code", "energy_above_hull_meV_per_atom": 0, "magnetic_order": "none"}, "run_times": {"this_property": ["Our DFT code, r²SCAN single point with Bader charges (9 atoms, 256 k-points): 11 s on 4 vCPUs (AMD EPYC)."]}}